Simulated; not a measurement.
{"formula": "Ba2AlGe2", "space_group": "Ibam", "property": "plasma frequency and Fermi velocity", "method": {"name": "r²SCAN", "program": "The DFT code and BoltzTraP2 26.3.1", "known_error": "In our tests on 28 metals, its plasma frequencies missed the measured ones by 13% in the median and were mostly too high, most of all in the magnets Fe and FeSn, at 1.7 and 2.6 times the measured."}, "notes": ["BoltzTraP2 interpolated the bands from 308 irreducible k-points. The sums over the Fermi surface are at 300 K, without spin–orbit coupling. The plasma frequency is Drude's, unscreened. All electrons are taken to have one mean free path λ, which isn't calculated. Correlations that make electrons heavier are left out."], "structure": {"cell": {"a": 7.139, "b": 13.903, "c": 6.483}, "sites": [["Ba", "8j", 0.1893, 0.3588, 0], ["Al", "4a", 0, 0, 0.25], ["Ge", "8j", 0.1973, 0.1045, 0]], "relaxed_in": "r²SCAN", "starting_structure": "a calculated one from the Alexandria database"}, "values": {"plasma_frequency_eV": 2.65, "rms_fermi_velocity_1e5_m_per_s": 4.05, "resistivity_times_mean_free_path_1e-16_ohm_m2": 30.0, "lowest_plasma_frequency_eV": 1.35, "highest_plasma_frequency_eV": 3.84, "resistivity_times_mean_free_path_along_best_axis_1e-16_ohm_m2": 15.5, "resistivity_times_mean_free_path_along_worst_axis_1e-16_ohm_m2": 92.8}, "ground_state": {"method": "r²SCAN", "program": "dft", "energy_above_hull_meV_per_atom": 37, "magnetic_order": "none"}, "notes_on_the_results": {"notes": ["The plasma frequency is 3.84 eV along c, 2.14 along a and 1.35 along b, with a root mean square of 2.65. On their own k-mesh, these sums have 0.53 states per eV and atom at the Fermi level.", "The resistivity times λ is 15.5 × 10⁻¹⁶ Ω m² along c, 40.0 along a and 92.8 along b, with a harmonic mean of 30.0."]}, "run_times": {"this_property": ["r²SCAN single point with band energies, 5 runs (10 atoms, 128 k-points): from 8 s (bands at 48 k-points) to 19 s (bands at 320 k-points) on 16 vCPUs (AMD EPYC), summing to 70 s.", "BoltzTraP2, band interpolation and Boltzmann transport, 3 runs (10 atoms, 4 bands): from 2 s (48 irreducible k-points) to 3 s (308 irreducible k-points) on 4 vCPUs (Intel Xeon), summing to 8 s.", "Together these used 19 vCPU-minutes."]}}